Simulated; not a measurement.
{"formula": "Ca4GeBi", "space_group": "C2/c", "property": "Bader charges", "method": {"name": "r²SCAN, with Bader's analysis of the density", "program": "our DFT code", "known_error": "In our tests on over 100 crystals, our DFT code's and VASP's mean charges of an element differed by 0.01 e in the median, and by about 0.3 e at most, in perchlorates, where our DFT code's match a calculation with all the electrons."}, "notes": ["Sites are numbered by element in the order of the structure's list, and are given only where an element's atoms differ by 0.05 e or more.", "A Bader charge is not an oxidation state: in a salt it's usually smaller, and in an alloy it also counts how the atoms share the space.", "Our own script averages the atoms' charges, and gives any maximum of the density on a bond between two like atoms of a non-metal or metalloid to those atoms.", "Electrons between the atoms, as in an electride, count as an atom's unless the density has a maximum there.", "The values leave out spin–orbit coupling."], "caution": "The crystal's structure or ground state is in some doubt; see the notes after the results.", "structure": {"cell": {"a": 9.634, "b": 13.833, "c": 6.85, "beta": 121.75}, "sites": [["Ca", "8f", 0.1146, 0.1733, 0.0937], ["Ca", "8f", 0.2107, 0.4363, 0.2897], ["Ge", "4e", 0, 0.9988, 0.25], ["Bi", "4e", 0, 0.6362, 0.25]], "relaxed_in": "r²SCAN", "starting_structure": "a calculated one from the Alexandria database"}, "values": {"mean_charges_e": {"Ca": 1.16, "Ge": -2.32, "Bi": -2.3}, "charges_of_unlike_sites_e": {"Ca1": 1.13, "Ca2": 1.18}, "mean_basin_volumes_Å3": {"Ca": 21.2, "Ge": 45.6, "Bi": 63.5}}, "ground_state": {"method": "r²SCAN", "program": "our DFT code", "energy_above_hull_meV_per_atom": 98, "magnetic_order": "ferromagnetic"}, "notes_on_the_results": {"notes": ["The remaining notes are on the crystal's structure and ground state.", "DFT often gives a metal weak moments that the real one lacks, so this one's may not be real."]}, "run_times": {"this_property": ["Our DFT code, r²SCAN single point with Bader charges (12 atoms, 240 k-points, spin-polarised): 2.1 min on 16 vCPUs (AMD EPYC)."]}}